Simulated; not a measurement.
{"formula": "KNaSe", "space_group": "Pnma", "property": "quasiparticle band gap", "method": {"name": "G₀W₀ from r²SCAN, without phonons or spin–orbit coupling, but for the values that name the coupling", "program": "dft", "known_error": "In our tests on 44 semiconductors without heavy atoms, none an oxide, G₀W₀ from r²SCAN missed the measured band gap by 0.15 eV on average, and was more often too wide."}, "notes": ["For the gap with spin–orbit coupling, each band edge is moved as the coupling moves it in r²SCAN.", "Excitons absorb light below this gap: by some tens of meV in a covalent semiconductor, by up to several tenths of an eV in an oxide, and by 1 to 4 eV where molecular ions or separate groups, such as NO₂⁻ or VO₄³⁻, hold them.", "The DFT code gives the quasiparticle levels, and our own scripts extrapolate them in plane waves and k-points and interpolate them onto a denser mesh of k-points."], "structure": {"cell": {"a": 8.005, "b": 4.789, "c": 8.571}, "sites": [["K", "4c", 0.0108, 0.25, 0.1867], ["Na", "4c", 0.1471, 0.25, 0.5758], ["Se", "4c", 0.2801, 0.25, 0.8958]], "relaxed_in": "r²SCAN+rVV10", "starting_structure": "a measured one from the Crystallography Open Database"}, "values": {"band_gap_eV": 4.15, "gap_type": "direct", "valence_top_at": "Γ", "conduction_bottom_at": "Γ", "least_direct_gap_eV": 4.15, "numerical_error_eV": 0.06, "quasiparticle_weight_at_valence_top": 0.78, "quasiparticle_weight_at_conduction_bottom": 0.83, "gap_between_the_same_states_in_r²SCAN_eV": 2.81, "gap_between_the_same_states_with_bare_exchange_eV": 8.7, "band_gap_with_spin_orbit_eV": 4.06, "least_direct_gap_with_spin_orbit_eV": 4.06}, "ground_state": {"method": "r²SCAN+rVV10", "program": "dft", "energy_above_hull_meV_per_atom": 0, "band_gap_eV": 2.75, "magnetic_order": "none"}, "notes_on_the_results": {"notes": ["G₀W₀ starts from r²SCAN without rVV10, whose gap on this structure is 2.81 eV.", "On 18 k-points, with the screening and the empty bands cut off at 100 eV, G₀W₀'s gap is an unconverged 3.99 eV. Extrapolating the mesh, from 12 and 18 points, changes that by −0.02 eV. Extrapolating the basis, by runs with harder PAW files and cutoffs of up to 260 eV on a coarser mesh, and by a remainder that is fitted to higher cutoffs in small cells, changes it by +0.17 eV. The numerical error is about ±0.06 eV, mostly from the basis."]}, "run_times": {"this_property": ["G₀W₀@r²SCAN quasiparticle energies with their ground state, 4 runs (12 atoms): from 23 s (2 k-points, 814 bands, 100 eV screening cutoff) to 1.7 min (2 k-points, 1,649 bands, 165 eV screening cutoff) on 4 vCPUs (Intel Xeon), summing to 4.0 min.", "G₀W₀@r²SCAN quasiparticle energies with their ground state, 2 runs (12 atoms): 22 s (18 k-points, 814 bands, 100 eV screening cutoff) and 1.8 min (2 k-points, 3,196 bands, 260 eV screening cutoff) on 16 vCPUs (Intel Xeon).", "r²SCAN+rVV10 single point with band energies (12 atoms, 45 k-points, bands at 9 k-points): 8 s on 4 vCPUs (Intel Xeon).", "r²SCAN single point, 2 runs (12 atoms): 6 s (45 k-points) and 15 s (128 k-points) on 4 vCPUs (AMD EPYC).", "r²SCAN single point with band energies (12 atoms, 45 k-points, bands at 67 k-points): 7 s on 16 vCPUs (AMD EPYC).", "r²SCAN single point with band energies (12 atoms, 45 k-points, bands at 4 k-points): 7 s on 4 vCPUs (AMD EPYC).", "r²SCAN+SOC single point with band energies (12 atoms, 45 k-points, with a search for the band edges over many further k-points): 15 s on 16 vCPUs (Intel Xeon).", "Together these used 59 vCPU-minutes."]}}